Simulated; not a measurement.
{"formula": "Ni2VSn", "space_group": "Fm-3m", "property": "a calculation that gave no result", "of": "relaxed structure and ground state", "method": {"name": "r²SCAN", "program": "VASP 6.6.1", "in_general": "The crystal is relaxed with density functional theory in VASP, a plane-wave PAW code, using r²SCAN, a meta-GGA functional, with spin. DFT starts from a learned potential's guess (PET-MAD or PET-OMat) where that lies near the starting structure, and from the starting structure too where the guess goes far. A few collinear magnetic orders are tried wherever a moment survives, and the relaxation keeps the starting symmetry unless such an order lowers it. All this is at 0 K, for perfectly ordered crystals, without zero-point energy, spin–orbit coupling, a Hubbard U or long-range dispersion forces. VASP gives the energies, forces and stresses, and our own optimiser moves the atoms and the cell, with the stress corrected for the finite cutoff."}, "notes": ["Its times may leave out other runs that it had begun."], "structure": {"relaxed_in": null, "starting_structure": "a measured one from the Crystallography Open Database", "before_relaxation": {"space_group": "Fm-3m", "cell": {"a": 6.035}, "sites": [["Ni", "8c", 0.25, 0.25, 0.25], ["V", "4a", 0, 0, 0], ["Sn", "4b", 0.5, 0.5, 0.5]]}}, "notes_on_the_results": {"notes": ["The electrons did not reach self-consistency."]}, "run_times": {"this_calculation": ["VASP, r²SCAN single point, 8 runs (light settings): from 46 s (4 atoms, 432 k-points) to 51 min (8 atoms, 216 k-points, spin-polarised) on 4 vCPUs (AMD EPYC), summing to 2.6 h.", "The learned potential PET-OMat, finite-difference Hessian to precondition DFT's relaxation, 3 runs: from 7 s (8 atoms) to 9 s (4 atoms) on 4 vCPUs, summing to 24 s.", "VASP, r²SCAN relaxation (4 atoms, 7×7×7 k-mesh, spin-polarised, 2 steps): 3.4 min on 4 vCPUs (AMD EPYC).", "VASP, r²SCAN relaxation, 2 runs (spin-polarised): 3.5 min (4 atoms, 2,000 k-points, 2 steps) and 68 min (8 atoms, 245 k-points, 4 steps) on 16 vCPUs (Intel Xeon).", "VASP, r²SCAN single point, with its SCF unconverged, 2 runs (8 atoms, 392 k-points, spin-polarised): 84 to 92 min each on 16 vCPUs (Intel Xeon).", "VASP, check of an input that wasn't run, unfinished: 1 s on 16 vCPUs (Intel Xeon).", "Together these used 77 vCPU-hours."]}}